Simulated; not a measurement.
{"series": "recombinative desorption, as the reaction changes (crystal: Si; face: (001)-2×1; cover of the other sites: H; site: neighbouring atoms of two dimers in one row; a guest atom: with one Sn atom in the nearest like top site that isn't bonded to the site)", "what_changes": "the reaction", "about": "These values are gathered from the members' own records, and the series may have further members that aren't given here. A pair of members is compared in the methods that have both. The methods disagree on it if two put it in opposite orders, each by more than any stated margin, and it's otherwise too close to tell if one is within that margin. Signs are counted likewise. A percentage is null where the mean size is within the margin. Agreement between methods doesn't show that they're right.", "quantities": [{"quantity": "the reaction energy, in eV", "methods_and_checks": ["Plane-wave PAW DFT on slabs in the DFT code, with no zero-point terms. A learned potential proposed the structures, r²SCAN+rVV10 converged them, and any other method is a single point on those. This sort of step missed our check against measurements. Against 6 measured barriers to the desorption of H₂ from Si, Ge and diamond, and of HCl and HBr from Ge, with zero-point terms added and the lowest of our mechanisms for each, r²SCAN+rVV10 was off by 0.33 eV on average (15% of their mean size), and too high in 4. On the same structures the error was 0.34 eV (15%) in HSE06-D3(BJ), 0.43 eV (19%) in rev-vdW-DF2, 0.49 eV (21%) in RPBE. Of 8 differences over 0.3 eV between those cases, r²SCAN+rVV10 had the right sign in 8, and was off by 0.63 eV (39%) on average. Most of the references rest on desorption peaks with an assumed prefactor, and are uncertain by about 15%. The largest misses, on diamond, are each for one mechanism. RPBE has no dispersion term, so can put a state that dispersion binds, as it does a large adsorbed molecule, far too high. The methods' agreement is therefore also counted without it."], "members": [{"member": "Cl* + H* → HCl(g), at neighbouring atoms of two dimers in one row (Si–Cl and Si–H)", "r²SCAN+rVV10": 3.18, "HSE06-D3(BJ)": 3.17, "rev-vdW-DF2": 3.11, "RPBE": 2.75, "ωB97M-V": 3.54}, {"member": "H* + H* → H₂(g), at neighbouring atoms of two dimers in one row (Si–H and Si–H)", "r²SCAN+rVV10": 2.31, "HSE06-D3(BJ)": 2.33, "rev-vdW-DF2": 2.24, "RPBE": 2.09, "ωB97M-V": 2.72}], "agreement": {"margin": 0.03, "all methods but RPBE": {"on_each_member's_sign": {"agree": 2, "disagree": 0}, "on_each_pair's_order": {"agree": 1, "disagree": 0}}, "all methods": {"on_each_member's_sign": {"agree": 2, "disagree": 0}, "on_each_pair's_order": {"agree": 1, "disagree": 0}}, "HSE06-D3(BJ) against r²SCAN+rVV10": {"on_each_member's_sign": {"agree": 2, "disagree": 0}, "on_each_pair's_order": {"agree": 1, "disagree": 0}, "mean_difference": 0.005, "mean_absolute_difference_as_percent_of_the_mean_size": 0.5, "mean_absolute_difference_in_changes_between_members_as_percent_of_their_mean_size": 3.4}, "rev-vdW-DF2 against r²SCAN+rVV10": {"on_each_member's_sign": {"agree": 2, "disagree": 0}, "on_each_pair's_order": {"agree": 1, "disagree": 0}, "mean_difference": -0.07, "mean_absolute_difference_as_percent_of_the_mean_size": 2.6, "mean_absolute_difference_in_changes_between_members_as_percent_of_their_mean_size": 0.0}, "ωB97M-V against r²SCAN+rVV10": {"on_each_member's_sign": {"agree": 2, "disagree": 0}, "on_each_pair's_order": {"agree": 1, "disagree": 0}, "mean_difference": 0.385, "mean_absolute_difference_as_percent_of_the_mean_size": 14.0, "mean_absolute_difference_in_changes_between_members_as_percent_of_their_mean_size": 5.7}, "RPBE against r²SCAN+rVV10": {"on_each_member's_sign": {"agree": 2, "disagree": 0}, "on_each_pair's_order": {"agree": 1, "disagree": 0}, "mean_difference": -0.325, "mean_absolute_difference_as_percent_of_the_mean_size": 11.8, "mean_absolute_difference_in_changes_between_members_as_percent_of_their_mean_size": 24.1}}}]}